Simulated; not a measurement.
{"formula": "PbUO4", "space_group": "Pbcm", "property": "point defect", "of": {"defect": "C on O's site", "site": ["O", "4d", 0.1357, 0.0395, 0.25]}, "method": {"name": "r²SCAN supercell at one k-point, searched from several starting structures in PBEsol, corrected for its size, and set against HSE06's band edges", "program": "VASP 6.6.1, with our DFT code for the band edges and the permittivity, and pydefect 0.10.1 for the correction", "known_error": "Twenty-four acceptors' levels were 0.26 eV from measured ones on average, and mostly too deep; formation energies were 0.5 eV off for Schottky and Frenkel pairs, nearly all in halides, and a like calculation of neutral oxygen vacancies was 0.8 eV off."}, "notes": ["The band edges are HSE06's, by our DFT code, 3.1 eV apart. Aligned by the mean electrostatic potential, HSE06's valence-band top lies 0.54 eV below r²SCAN's, and its conduction-band bottom 0.92 eV above r²SCAN's, whose gap is 1.68 eV with the supercell's settings. These values leave out spin–orbit coupling, which narrows the ground state's gap by 0.31 eV. Unless it is said below, a deep level stays put while those edges move, so its depth changes by that edge's shift.", "Each charge's spin was chosen at a k-point that splits degenerate levels, and in PBEsol unless another came close there, so a higher one may be the true one. Only the nearest neighbours are listed, so longer bonds may be left out.", "The remaining notes are on the crystal's structure and ground state.", "Where empty 5f levels set the gap, that in r²SCAN can be far narrower than a hybrid functional's, and we haven't tested it against measurement.", "With spin–orbit coupling a gap in r²SCAN is usually too narrow, so it needn't be nearer the real one than the gap without."], "caution": "Some of these results are doubtful; see the notes after them.", "values": {"stable_charges": null, "transition_levels": null, "formation_energy_with_fermi_level_at_valence_band_top_eV": null, "formation_energy_with_fermi_level_in_mid_gap_eV": null}, "structure": {"cell": {"a": 5.586, "b": 7.98, "c": 8.248}, "sites": [["Pb", "4d", 0.4947, 0.2049, 0.25], ["U", "4a", 0, 0, 0], ["O", "4c", 0.8425, 0.25, 0], ["O", "4d", 0.1357, 0.0395, 0.25], ["O", "8e", 0.2963, 0.0863, 0.5782]], "relaxed_in": "r²SCAN", "starting_structure": "a calculated one from the Materials Project"}, "ground_state": {"method": "r²SCAN", "program": "our DFT code", "energy_above_hull_meV_per_atom": 0, "magnetic_order": "none"}, "notes_on_the_results": {"notes": ["Charges from +2 to −2 were calculated, in a supercell of 48 atoms whose images lie 9.7 Å apart. There, at one mean-value k-point, away from Γ, VASP relaxed 19 defect structures with PBEsol, and then, with r²SCAN, the best at each charge that the defect held. A relaxation stops, often at its first step in the second functional, once it is predicted to gain under 4 meV more in the first or 8 meV in the second, and that gain is counted. One that runs out of steps may have up to 50 meV left. The size correction (after Kumagai and Oba) uses a static permittivity of 24 to 52 by axis. Of three sites it is on the one that is lowest at a charge of −2, by 0.22 and 0.22 eV in PBEsol. Its other charges were started only there, and on another site its levels may differ.", "The defect's levels aren't settled, since at a charge of +2 and 0 the whole cell rearranged. Started from the same rearrangement, the perfect supercell gains nothing that matters in PBEsol, so the rearrangement is the defect's own, and reaches too far for this cell.", "The study goes on without counting those runs of the defect, so none of the numbers below is settled. As the Fermi level rises through the gap, the defect's charge goes from +2 to +1, then −2. (+2/+1) lies 0.95 eV above the valence-band top and 2.19 eV below the conduction-band bottom. (+1/−2) isn't settled: at a charge of −1, the search for a trapped hole found only one that has at most a quarter of its orbital on any one atom, and whose depth this method can't give. Such a carrier can still be a small polaron that one atom shares with its neighbours. By r²SCAN or r²SCAN+rVV10, with the self-interaction taken out, most that we examined had over two thirds of their orbital on seven atoms. Whatever that state's energy, the charges 0 and −2 cross 1.44 eV above the valence-band top and 1.70 eV below the conduction-band bottom. The charge of +1 may not be stable at all, since the state at a charge of −1 may lie lower.", "At a charge of −2, it has 2 U at 2.26 Å and 2 Pb at 2.35 to 2.48 Å, where O had 2 U at 2.22 Å and 1 Pb at 2.40 Å, and lies 0.3 Å off the site. At a charge of +1, with three unpaired electrons and 60% of the atoms' spin on one C, it has 2 U at 2.49 Å, 1 Pb at 2.54 Å and 2 O at 2.92 Å, where O had 2 U at 2.22 Å, 1 Pb at 2.40 Å and 2 O at 2.88 Å, and lies 0.5 Å off the site. At a charge of +2, with two unpaired electrons and 69% of the atoms' spin on one C, it has 1 Pb at 2.25 Å and 2 U at 2.60 Å, where O had 2 U at 2.22 Å and 1 Pb at 2.40 Å, and lies 0.6 Å off the site.", "Formation energy, not settled: 7.39 eV with the Fermi level in mid-gap (5.21 eV at the valence-band top and 4.25 eV at the conduction-band bottom), under the conditions of growth that favour the defect most, with chemical potentials, counted from the elements at 0 K, of −1.09 eV for C and −1.88 eV for O, in equilibrium with solid PbCO₃ from the Materials Project, solid Pb₂O(CO₃) from the Materials Project and solid Pb₃U₄O₁₃ (structure by analogy).", "At a charge of +2 the defect can capture an electron from the conduction-band bottom, which frees 2.19 eV. Its luminescence isn't settled, since its levels aren't, so these numbers are only for information. The atoms then move, by 4.7 amu^½ Å in mass-weighted distance, and give 1.01 eV to phonons, so the emission peaks at 1.18 eV. Of that relaxation, 0.22 eV is the correction for the cell's size, mostly for the ions' polarisation beyond it. The motion and its forces are only those within the cell. By the forces that set off that motion, the phonons' mean energy is 44 meV, and so the Huang–Rhys factor is 23. That makes the band 0.49 eV wide at half its height in the cold, and 0.60 eV at 300 K. The two states' parabolas cross 0.35 eV up, which is the classical barrier to capture without light. Any error in HSE06's gap passes into these energies.", "At a charge of +2 and 0 at least one starting structure didn't settle, or rearranged the whole cell, and is left out. Much of the conduction-band bottom lies on U, whose 5f levels r²SCAN misplaces, so the defect's levels are less sure than usual.", "These further numbers aren't settled. A state at a charge of −1 isn't counted, since a carrier might trap itself more deeply. States at a charge of +2 and 0 aren't counted, since the whole cell rearranged. If they are counted, then by r²SCAN's own states, at +2, +1, 0, −1 and −2, the metastable (−1/−2) lies 1.43 eV below the conduction-band bottom, (+2/−2) lies 1.08 eV below the conduction-band bottom and the uncounted state at a charge of 0 misses being stable by 0.43 eV. The formation energy in mid-gap is then 5.43 eV, under the conditions of growth that favour the defect most. At a charge of −1 the search for a trapped hole found one that is bound by 1.46 eV, but only 25% of it lies on its leading atom. The distortion that traps the hole costs 0.50 eV, so that its light would peak at 1.18 eV."]}, "run_times": {"this_property": ["Our DFT code, r²SCAN single point (24 atoms, 24 k-points): 27 s on 4 vCPUs (AMD EPYC).", "Our DFT code, HSE06 single point (24 atoms, 36 k-points): 97 s on 16 vCPUs (AMD EPYC).", "Our DFT code, r²SCAN single point with band energies (24 atoms, 54 k-points, bands at 4 k-points): 12 s on 4 vCPUs (AMD EPYC).", "Our DFT code, r²SCAN DFPT Γ-point phonons, permittivity and Born charges with their ground state (24 atoms, 48 k-points, 192-point k-mesh for the field's response in a reduced basis): 17 min on 16 vCPUs (AMD EPYC).", "pydefect, finite-size charge corrections, 29 runs: 2 to 3 s each on 4 vCPUs, summing to 65 s.", "Its runs, timed or not, include those on the perfect crystal, and any on an element, but not those behind its hull of competing phases."]}}